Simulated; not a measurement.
{"series": "Se on O's site in β-Ga2O3, at each charge, as a scatterer of heat", "what_changes": "the charge", "about": "These values are gathered from the members' own records, and the series may have further members that aren't given here. A pair of members is compared in the methods that have both. The methods disagree on it if two put it in opposite orders, each by more than any stated margin, and it's otherwise too close to tell if one is within that margin. Signs are counted likewise. A percentage is null where the mean size is within the margin. Agreement between methods doesn't show that they're right.", "quantities": [{"quantity": "the thermal resistivity that 1e20 defects per cm³ add at 300 K, in m K/kW", "methods_and_checks": ["Each value is from VASP's force constants in that method, our T-matrix for one defect, and phono3py's Boltzmann equation, with our own sum over the three lowest branches. HSE06 and PBEsol take part of their force constants from r²SCAN, so the three aren't independent. Scattering by free carriers is left out, and for dopants that give them the measured added resistivity is typically four times r²SCAN's. For other impurities r²SCAN's is typically off by a factor of 1.6, either way. Both missed our pass mark of 1.5. Defects nearly always lower the conductivity, so the tally of signs says little here."], "members": [{"member": "a charge of +2", "note": "It's at 4i (0.1647, 0, 0.6094). In r²SCAN the guest has moved 0.7 Å off the site of the O that it replaces, so it isn't a plain substitution.", "r²SCAN": 20.6, "HSE06": 20.3, "PBEsol": 23.9}, {"member": "a charge of 0", "note": "It's at 4i (0.1647, 0, 0.6094).", "r²SCAN": 7.65, "HSE06": 8.26, "PBEsol": 8.17}], "agreement": {"all methods": {"on_each_member's_sign": {"agree": 2, "disagree": 0}, "on_each_pair's_order": {"agree": 1, "disagree": 0}}, "HSE06 against r²SCAN": {"on_each_member's_sign": {"agree": 2, "disagree": 0}, "on_each_pair's_order": {"agree": 1, "disagree": 0}, "mean_difference": 0.155, "mean_absolute_difference_as_percent_of_the_mean_size": 3.2, "mean_absolute_difference_in_changes_between_members_as_percent_of_their_mean_size": 7.0}, "PBEsol against r²SCAN": {"on_each_member's_sign": {"agree": 2, "disagree": 0}, "on_each_pair's_order": {"agree": 1, "disagree": 0}, "mean_difference": 1.91, "mean_absolute_difference_as_percent_of_the_mean_size": 13.5, "mean_absolute_difference_in_changes_between_members_as_percent_of_their_mean_size": 21.5}}}, {"quantity": "the fall in the conductivity, as a mean over directions, at 300 K with 1e20 defects per cm³, in per cent", "methods_and_checks": ["Each value is from VASP's force constants in that method, our T-matrix for one defect, and phono3py's Boltzmann equation, with our own sum over the three lowest branches. HSE06 and PBEsol take part of their force constants from r²SCAN, so the three aren't independent. Scattering by free carriers is left out, and for dopants that give them the measured added resistivity is typically four times r²SCAN's. For other impurities r²SCAN's is typically off by a factor of 1.6, either way. Both missed our pass mark of 1.5. Defects nearly always lower the conductivity, so the tally of signs says little here."], "members": [{"member": "a charge of +2", "note": "It's at 4i (0.1647, 0, 0.6094). In r²SCAN the guest has moved 0.7 Å off the site of the O that it replaces, so it isn't a plain substitution.", "r²SCAN": 28.2, "HSE06": 25.0, "PBEsol": 29.2}, {"member": "a charge of 0", "note": "It's at 4i (0.1647, 0, 0.6094).", "r²SCAN": 12.7, "HSE06": 11.9, "PBEsol": 12.3}], "agreement": {"margin": 1.0, "all methods": {"on_each_member's_sign": {"agree": 2, "disagree": 0}, "on_each_pair's_order": {"agree": 1, "disagree": 0}}, "HSE06 against r²SCAN": {"on_each_member's_sign": {"agree": 2, "disagree": 0}, "on_each_pair's_order": {"agree": 1, "disagree": 0}, "mean_difference": -2.0, "mean_absolute_difference_as_percent_of_the_mean_size": 9.8, "mean_absolute_difference_in_changes_between_members_as_percent_of_their_mean_size": 15.5}, "PBEsol against r²SCAN": {"on_each_member's_sign": {"agree": 2, "disagree": 0}, "on_each_pair's_order": {"agree": 1, "disagree": 0}, "mean_difference": 0.3, "mean_absolute_difference_as_percent_of_the_mean_size": 3.4, "mean_absolute_difference_in_changes_between_members_as_percent_of_their_mean_size": 9.0}}}, {"quantity": "the guest's mean stiffness against being moved alone, as a change in per cent from that of the atom that it replaces", "methods_and_checks": ["Each value is from VASP's force constants in that method, our T-matrix for one defect, and phono3py's Boltzmann equation, with our own sum over the three lowest branches. HSE06 and PBEsol take part of their force constants from r²SCAN, so the three aren't independent. Scattering by free carriers is left out, and for dopants that give them the measured added resistivity is typically four times r²SCAN's. For other impurities r²SCAN's is typically off by a factor of 1.6, either way. Both missed our pass mark of 1.5."], "members": [{"member": "a charge of +2", "note": "It's at 4i (0.1647, 0, 0.6094). In r²SCAN the guest has moved 0.7 Å off the site of the O that it replaces, so it isn't a plain substitution.", "r²SCAN": 5.0, "HSE06": 12.0, "PBEsol": 5.0}, {"member": "a charge of 0", "note": "It's at 4i (0.1647, 0, 0.6094).", "r²SCAN": 2.0, "HSE06": 2.0, "PBEsol": 3.0}], "agreement": {"margin": 2.0, "all methods": {"on_each_member's_sign": {"agree": 1, "disagree": 0, "too_close_to_tell": 1}, "on_each_pair's_order": {"agree": 0, "disagree": 0, "too_close_to_tell": 1}}, "HSE06 against r²SCAN": {"on_each_member's_sign": {"agree": 1, "disagree": 0, "too_close_to_tell": 1}, "on_each_pair's_order": {"agree": 1, "disagree": 0}, "mean_difference": 3.5, "mean_absolute_difference_as_percent_of_the_mean_size": 100.0, "mean_absolute_difference_in_changes_between_members_as_percent_of_their_mean_size": 233.3}, "PBEsol against r²SCAN": {"on_each_member's_sign": {"agree": 1, "disagree": 0, "too_close_to_tell": 1}, "on_each_pair's_order": {"agree": 0, "disagree": 0, "too_close_to_tell": 1}, "mean_difference": 0.5, "mean_absolute_difference_as_percent_of_the_mean_size": 14.3, "mean_absolute_difference_in_changes_between_members_as_percent_of_their_mean_size": 33.3}}}]}